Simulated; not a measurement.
{"material": "amorphous Si₀.₆Sc₀.₄O₁.₈ on Ge", "family": "amorphous insulators on silicon, germanium and other cubic channels", "design": {"channel": "Ge", "host": "Si", "guest": "Sc", "share": 0.4, "nitrogen": 0}, "what": "one cell of amorphous Si₀.₆Sc₀.₄O₁.₈", "formula": "Sc16O72Si24", "method": "Quenched from the melt with the learned potential PET-MAD, which also gave the vibrations, and relaxed with its cell in r²SCAN (our DFT code). The gap with vibrations is from one snapshot, so its difference from the gap at rest is noisy. A gap is at Γ. It passes over one filled level for every 20 anions, and up to as many empty ones that are spread over fewer than ten atoms. The optical permittivity is from r²SCAN in VASP.", "check_against_measurements": {"summary": "This method failed its check, against internal photoemission from one group on 12 channels and photoemission from seven groups on silicon. Between channels, a change in the insulator's conduction edge over the channel's valence edge was 0.68 eV off (root mean square), where 0.5 was allowed and predicting no change gives 0.70. A change of insulator was 0.69 eV off for electrons, against 0.64, and 0.87 for holes, against 0.92. Without silica, both were about twice as far off as predicting no change. Against internal photoemission, the conduction edges of insulators other than silica lay 0.5 eV too low on silicon, on average, and 0.5 eV too high on germanium. Barriers for holes were 0.7 eV too high on average, and Al₂O₃'s and HfO₂'s on silicon 0.9 to 2.3 eV too high. Nine of the alloy channels weren't compared, SiGe among them. The channel's gap, which the barrier for electrons subtracts, is unchecked, as are the density, the permittivity and the bonds.", "properties": {}}, "caveats": ["By our own rule, a cell is partly crystallised if its cations' strongest Bragg peak is over half a perfect crystal's. Glassy ones have 0.15 to 0.4 of it, and some lie between.", "The hybrid's gaps of these glasses can miss those of real films by about 2 eV either way. Silica's is 9.9 eV against a measured 8.9 (Afanas'ev and Stesmans, 2000)."], "quench_ps": 13.8, "partly_crystallised": false, "density_g_cm3": 2.614, "optical_permittivity_zz": 2.71, "gap_ev": {"r2scan": 5.076, "hse06": 6.382, "dielectric_dependent_pbe0": 8.12, "dielectric_dependent_pbe0_with_vibrations": 7.926}, "cations": {"Sc": {"anions_around": 5.438, "median_bond_angstrom": 2.114}, "Si": {"anions_around": 4.042, "median_bond_angstrom": 1.622}}, "largest_force_left_ev_angstrom": 0.04, "structure_from_learned_potential": {"lattice_angstrom": [[11.75, 0.0, 0.0], [0.0, 11.75, 0.0], [0.0, 0.0, 11.75]], "sites_fractional": [["O", 0.8878, 0.0182, 0.6477], ["O", 0.5772, 0.4887, 0.911], ["O", 0.0039, 0.248, 0.1991], ["Si", 0.2792, 0.5333, 0.5455], ["O", 0.1771, 0.6252, 0.206], ["Si", 0.0182, 0.1661, 0.3077], ["Si", 0.5299, 0.5489, 0.2464], ["O", 0.5429, 0.9225, 0.6389], ["Si", 0.6107, 0.3278, 0.2911], ["O", 0.165, 0.5298, 0.6214], ["O", 0.8031, 0.5789, 0.961], ["O", 0.2417, 0.428, 0.8226], ["O", 0.6837, 0.452, 0.7404], ["O", 0.6073, 0.7522, 0.7549], ["O", 0.0057, 0.8323, 0.9883], ["Si", 0.4061, 0.3893, 0.408], ["Sc", 0.4595, 0.1685, 0.7623], ["Si", 0.77, 0.1989, 0.9386], ["O", 0.3176, 0.2174, 0.8841], ["Si", 0.467, 0.5215, 0.9891], ["O", 0.6004, 0.7, 0.5148], ["Sc", 0.7803, 0.6874, 0.5594], ["Sc", 0.0984, 0.5143, 0.8087], ["Si", 0.633, 0.7399, 0.3843], ["O", 0.7294, 0.9484, 0.7947], ["O", 0.1508, 0.9382, 0.44], ["O", 0.1057, 0.2671, 0.0059], ["O", 0.806, 0.6229, 0.7077], ["Sc", 0.9656, 0.9475, 0.1188], ["O", 0.1434, 0.1707, 0.3662], ["O", 0.7276, 0.2612, 0.3208], ["O", 0.9439, 0.9903, 0.8593], ["Sc", 0.4528, 0.1213, 0.1916], ["O", 0.4286, 0.495, 0.3224], ["O", 0.9419, 0.8019, 0.5515], ["O", 0.3169, 0.3037, 0.3542], ["Si", 0.2418, 0.8461, 0.4805], ["O", 0.4034, 0.0502, 0.0463], ["Sc", 0.618, 0.2354, 0.5558], ["O", 0.6877, 0.3071, 0.9218], ["O", 0.4962, 0.0315, 0.8455], ["Sc", 0.4634, 0.7552, 0.6218], ["O", 0.3079, 0.7539, 0.7721], ["O", 0.8077, 0.1559, 0.8117], ["O", 0.7777, 0.3279, 0.5276], ["Si", 0.1809, 0.6472, 0.3376], ["Si", 0.1757, 0.7796, 0.7333], ["Sc", 0.8404, 0.4539, 0.654], ["Sc", 0.0138, 0.8812, 0.366], ["O", 0.1148, 0.0163, 0.9971], ["O", 0.6954, 0.1047, 0.0043], ["O", 0.6131, 0.249, 0.7247], ["Si", 0.0585, 0.9283, 0.9053], ["O", 0.1373, 0.8966, 0.7964], ["Si", 0.8343, 0.3124, 0.4004], ["Si", 0.6508, 0.8753, 0.7086], ["O", 0.5001, 0.5613, 0.1148], ["O", 0.9254, 0.2076, 0.4019], ["O", 0.8591, 0.9573, 0.4291], ["O", 0.9255, 0.608, 0.1548], ["O", 0.0328, 0.5717, 0.9671], ["O", 0.3671, 0.8807, 0.5248], ["O", 0.1782, 0.785, 0.5929], ["O", 0.0797, 0.6836, 0.7495], ["Si", 0.6775, 0.0017, 0.0927], ["Sc", 0.8998, 0.5874, 0.325], ["O", 0.4148, 0.6295, 0.9221], ["O", 0.6088, 0.0465, 0.206], ["O", 0.7674, 0.6976, 0.3753], ["O", 0.6372, 0.4611, 0.263], ["O", 0.7455, 0.8567, 0.6028], ["Si", 0.8646, 0.9159, 0.5598], ["O", 0.2164, 0.728, 0.9774], ["Sc", 0.0858, 0.6984, 0.0826], ["O", 0.363, 0.4213, 0.5342], ["Si", 0.2717, 0.179, 0.3202], ["O", 0.3756, 0.0894, 0.3544], ["O", 0.4024, 0.8511, 0.9446], ["Si", 0.9133, 0.5403, 0.0324], ["O", 0.6355, 0.0908, 0.4664], ["O", 0.5292, 0.2695, 0.2016], ["O", 0.2254, 0.5429, 0.4163], ["O", 0.0219, 0.8241, 0.2101], ["Si", 0.3389, 0.3553, 0.8785], ["O", 0.9719, 0.4355, 0.7414], ["O", 0.9211, 0.4054, 0.06], ["Sc", 0.6991, 0.6042, 0.8358], ["O", 0.381, 0.4139, 0.9978], ["Si", 0.4746, 0.9651, 0.9626], ["O", 0.6165, 0.876, 0.3739], ["O", 0.5369, 0.3304, 0.4184], ["O", 0.4581, 0.1519, 0.5941], ["O", 0.8861, 0.2017, 0.0133], ["O", 0.2573, 0.7565, 0.3766], ["Si", 0.9849, 0.2848, 0.0665], ["Sc", 0.7138, 0.0084, 0.3415], ["Si", 0.8423, 0.0286, 0.7787], ["Sc", 0.0414, 0.6454, 0.5746], ["O", 0.8818, 0.4251, 0.3423], ["Sc", 0.4783, 0.0176, 0.4989], ["O", 0.5593, 0.6749, 0.2894], ["O", 0.3656, 0.634, 0.5781], ["O", 0.8985, 0.5656, 0.5213], ["O", 0.2759, 0.17, 0.1817], ["O", 0.4626, 0.3467, 0.8068], ["Si", 0.3332, 0.7394, 0.9131], ["Sc", 0.2247, 0.1488, 0.0171], ["O", 0.7936, 0.9549, 0.1502], ["O", 0.5915, 0.9183, 0.0249], ["Si", 0.6083, 0.3654, 0.8198], ["O", 0.9971, 0.036, 0.2668], ["O", 0.0503, 0.676, 0.3905]]}, "structure_after_r2scan": {"lattice_angstrom": [[11.604, 0.096, 0.029], [0.096, 11.973, 0.106], [0.029, 0.106, 11.638]], "sites_fractional": [["O", 0.8906, 0.0148, 0.6473], ["O", 0.5779, 0.4849, 0.9128], ["O", 0.0024, 0.2464, 0.2005], ["Si", 0.2849, 0.5371, 0.5502], ["O", 0.1813, 0.6268, 0.2045], ["Si", 0.0163, 0.1611, 0.3078], ["Si", 0.5268, 0.5493, 0.2478], ["O", 0.5409, 0.9234, 0.641], ["Si", 0.6086, 0.3292, 0.2889], ["O", 0.1711, 0.5336, 0.6295], ["O", 0.8012, 0.5767, 0.9627], ["O", 0.2387, 0.4245, 0.8263], ["O", 0.6831, 0.4505, 0.7388], ["O", 0.6087, 0.7555, 0.7593], ["O", 0.0068, 0.8316, 0.9847], ["Si", 0.4024, 0.3887, 0.4091], ["Sc", 0.4597, 0.1719, 0.7673], ["Si", 0.7698, 0.1966, 0.9366], ["O", 0.3224, 0.2208, 0.8938], ["Si", 0.4669, 0.5226, 0.9895], ["O", 0.6029, 0.7052, 0.5161], ["Sc", 0.7827, 0.6916, 0.559], ["Sc", 0.0985, 0.5168, 0.8084], ["Si", 0.6326, 0.7392, 0.3816], ["O", 0.7271, 0.9534, 0.7949], ["O", 0.1507, 0.9362, 0.4348], ["O", 0.1035, 0.2602, 0.0032], ["O", 0.8024, 0.6186, 0.7049], ["Sc", 0.9666, 0.9478, 0.1144], ["O", 0.1419, 0.1663, 0.3683], ["O", 0.7277, 0.2643, 0.3194], ["O", 0.9428, 0.9924, 0.8633], ["Sc", 0.4525, 0.1258, 0.1906], ["O", 0.4232, 0.4931, 0.3213], ["O", 0.944, 0.8005, 0.5525], ["O", 0.309, 0.3065, 0.3608], ["Si", 0.2448, 0.8458, 0.4751], ["O", 0.3971, 0.0448, 0.0519], ["Sc", 0.6182, 0.2324, 0.5551], ["O", 0.6869, 0.3044, 0.9222], ["O", 0.4882, 0.0301, 0.8471], ["Sc", 0.4645, 0.7578, 0.6232], ["O", 0.3114, 0.7576, 0.7689], ["O", 0.8104, 0.1565, 0.8086], ["O", 0.7763, 0.3253, 0.5287], ["Si", 0.1836, 0.6524, 0.336], ["Si", 0.1761, 0.78, 0.7301], ["Sc", 0.8406, 0.4545, 0.6499], ["Sc", 0.0137, 0.8774, 0.3627], ["O", 0.1188, 0.0109, 0.9944], ["O", 0.6947, 0.1005, 0.9982], ["O", 0.6127, 0.25, 0.7252], ["Si", 0.0605, 0.9271, 0.9024], ["O", 0.1363, 0.8967, 0.7895], ["Si", 0.8345, 0.3099, 0.4008], ["Si", 0.6502, 0.8771, 0.7122], ["O", 0.4979, 0.565, 0.1148], ["O", 0.9225, 0.202, 0.4034], ["O", 0.8594, 0.9546, 0.4289], ["O", 0.9268, 0.6032, 0.1561], ["O", 0.0329, 0.5715, 0.9671], ["O", 0.3702, 0.8802, 0.5199], ["O", 0.1819, 0.7832, 0.5885], ["O", 0.0796, 0.6867, 0.7478], ["Si", 0.6766, 0.0012, 0.091], ["Sc", 0.9013, 0.5832, 0.3291], ["O", 0.4191, 0.6305, 0.9176], ["O", 0.609, 0.0503, 0.2041], ["O", 0.7684, 0.6957, 0.3727], ["O", 0.6349, 0.4608, 0.2633], ["O", 0.7467, 0.8574, 0.6063], ["Si", 0.8666, 0.9141, 0.5615], ["O", 0.2153, 0.7242, 0.9713], ["Sc", 0.0837, 0.697, 0.0808], ["O", 0.3645, 0.4233, 0.5371], ["Si", 0.2704, 0.184, 0.3223], ["O", 0.3778, 0.0968, 0.3564], ["O", 0.4003, 0.8491, 0.9485], ["Si", 0.9135, 0.5373, 0.0338], ["O", 0.6338, 0.0886, 0.4654], ["O", 0.5283, 0.2721, 0.1988], ["O", 0.2241, 0.5521, 0.423], ["O", 0.024, 0.8243, 0.2053], ["Si", 0.3393, 0.3565, 0.8847], ["O", 0.9718, 0.4409, 0.7408], ["O", 0.9226, 0.4038, 0.0587], ["Sc", 0.6963, 0.601, 0.8355], ["O", 0.3795, 0.4187, 0.0015], ["Si", 0.4691, 0.9626, 0.9657], ["O", 0.6183, 0.8727, 0.3664], ["O", 0.5338, 0.3278, 0.4171], ["O", 0.4579, 0.1534, 0.5981], ["O", 0.8832, 0.2017, 0.016], ["O", 0.2615, 0.7586, 0.3712], ["Si", 0.983, 0.2825, 0.0665], ["Sc", 0.7129, 0.0046, 0.3405], ["Si", 0.8421, 0.0297, 0.7782], ["Sc", 0.047, 0.646, 0.5714], ["O", 0.8856, 0.4219, 0.3469], ["Sc", 0.4761, 0.0216, 0.503], ["O", 0.555, 0.6714, 0.2934], ["O", 0.3736, 0.6333, 0.5801], ["O", 0.9033, 0.5684, 0.5191], ["O", 0.2759, 0.1785, 0.1824], ["O", 0.4621, 0.3486, 0.8089], ["Si", 0.3354, 0.7395, 0.9111], ["Sc", 0.2244, 0.1445, 0.0187], ["O", 0.7935, 0.953, 0.1493], ["O", 0.5894, 0.9187, 0.0275], ["Si", 0.6081, 0.3651, 0.8194], ["O", 0.9971, 0.035, 0.2634], ["O", 0.0508, 0.6827, 0.3874]]}, "run_times": ["r²SCAN and HSE06 on the channel's crystal in our DFT code (8 atoms): 44 s on 16 vCPUs (Intel Xeon).", "melt, quench and vibrations of the glass with PET-MAD, 6 runs (112 atoms): 978 to 3,005 s each on 4 vCPUs (AMD EPYC, Intel Xeon).", "r²SCAN relaxation of the glass in our DFT code, 6 runs (112 atoms): 117 to 459 s each on 16 vCPUs (AMD EPYC).", "levels of the glass in our DFT code, once with HSE06 and twice with dielectric-dependent PBE0, 6 runs (112 atoms): 226 to 379 s each on 16 vCPUs (AMD EPYC, Intel Xeon).", "melt and quench of the insulator on the channel with PET-MAD, 10 runs (244 atoms): 617 to 1,587 s each on 16 vCPUs (AMD EPYC, Intel Xeon).", "r²SCAN relaxation of the stack in our DFT code, 10 runs (244 atoms): 232 to 1,167 s each on 16 vCPUs (AMD EPYC, Intel Xeon)."]}